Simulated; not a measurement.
{"series": "Quadrupole couplings: split H₂ molecules in amorphous In₂O₃", "what_changes": "the site", "about": "These values are gathered from the members' own records, and the series may have further members that aren't given here. A pair of members is compared in the methods that have both. The methods disagree on it if two put it in opposite orders, each by more than any stated margin, and it's otherwise too close to tell if one is within that margin. Signs are counted likewise. A percentage is null where the mean size is within the margin. Agreement between methods doesn't show that they're right.", "quantities": [{"quantity": "the size of ²H's C_Q at a hydroxyl's H at charge 0, in MHz", "methods_and_checks": ["Plane-wave PAW DFT in VASP 6.6.1, with the potentials In_d, Ga_d_GW, Zn, O and H, at 450 eV, in a periodic amorphous cell of about 72 metal atoms, made self-consistent at the one k-point (¼, ¼, ¼). Each run begins with a rough one in PBEsol, which in a charged cell gives a BRMIX warning, as it starts from neutral atoms. Every run is a single point at a structure that r²SCAN relaxed in our DFT code, in a cell that a learned potential had quenched. A defect's structure is a minimum from a search about one site. It needn't be the lowest there, nor its charge the stable one. The cell has one defect for about 100 O, and a uniform background cancels any charge. Its O are matched to the perfect film's by the least movement, which also names any vacant site, and a distance from the defect is from the nearest of that site and its H. r²SCAN and LAK are meta-GGAs, and HSE06 is a screened hybrid. A quadrupole coupling, as NMR sees it, is C_Q = eQV_zz/h, where V_zz is the largest principal value in size of the electric field gradient at the nucleus, with the atoms at rest and no spin. η is that tensor's asymmetry, from 0 to 1, and near 1 the sign of C_Q means little. Q is 2.85783 for ²H, −25.58 for ¹⁷O, 772 for ¹¹⁵In, 107 for ⁷¹Ga and 122 for ⁶⁷Zn, in mb (Pyykkö, Mol. Phys. 116, 1328, 2018), the last good to 8%. The cores are frozen, so their polarisation is left out. The atoms described are any H, any hydroxyl's O, the nearest metal to any H on metal and, where electrons are trapped, the nearby metal or pair of metals whose spheres gain most s electrons in r²SCAN. Beside an H, those must also match the metals that hold the electrons in our DFT code. If that leaves no O or no metal, the most changed one is added, which is that within 4 Å whose 1s level the defect moves most, up or down. In, Ga and Zn count as bonded to O within 2.65, 2.35 and 2.5 Å, and to H within 2.45, 2.2 and 2.25, and H to O within 1.3. Against PySCF's r²SCAN with all electrons in 11 small molecules, the gradients at In, Ga and Zn were on average 10 to 12% too small with the usual potentials, and 2 to 4% with semicore ones, which free the next s and p shells. With either they were about 4% too small at O, and 3% too large at H. In four cells of amorphous InGaZnO₄, semicore potentials raised In's by 10%, Ga's by 9% and Zn's by 4%. No value here is corrected for that. In five defects' cells with the usual potentials, a cutoff of 600 eV or four k-points moved an element's in r²SCAN by under 1% on average. No larger cell was tried, and no second code has repeated a film. Against seven measured couplings of Zn, Ga and O in crystalline oxides and hydroxides, r²SCAN's median miss was 20%, which misses our bar of 15%, LAK's 20% and HSE06's 18%. r²SCAN's were 20 to 26% too small at three Ga, 43% at the one Zn, and up to 17% too large at three O. With semicore potentials, which we tried afterwards, its median miss was 18%. We found none at In or H, or in a film."], "members": [{"member": "cell 3, site 151, H 180 (In3)", "note": "Its form leaves a lasting rearrangement of the film.", "r²SCAN": 0.26, "LAK": 0.258, "HSE06": 0.262}, {"member": "cell 4, site 80, H 180 (In3)", "note": "Its form leaves a lasting rearrangement of the film.", "r²SCAN": 0.285, "LAK": 0.284, "HSE06": 0.286}], "agreement": {"margin": 0.002, "all methods": {"on_each_member's_sign": {"agree": 2, "disagree": 0}, "on_each_pair's_order": {"agree": 1, "disagree": 0}}, "LAK against r²SCAN": {"on_each_member's_sign": {"agree": 2, "disagree": 0}, "on_each_pair's_order": {"agree": 1, "disagree": 0}, "mean_difference": -0.0015, "mean_absolute_difference_as_percent_of_the_mean_size": 0.6, "mean_absolute_difference_in_changes_between_members_as_percent_of_their_mean_size": 4.0}, "HSE06 against r²SCAN": {"on_each_member's_sign": {"agree": 2, "disagree": 0}, "on_each_pair's_order": {"agree": 1, "disagree": 0}, "mean_difference": 0.0015, "mean_absolute_difference_as_percent_of_the_mean_size": 0.6, "mean_absolute_difference_in_changes_between_members_as_percent_of_their_mean_size": 4.0}}}, {"quantity": "the size of ²H's C_Q at an H on metal at charge 0, in MHz", "methods_and_checks": ["Plane-wave PAW DFT in VASP 6.6.1, with the potentials In_d, Ga_d_GW, Zn, O and H, at 450 eV, in a periodic amorphous cell of about 72 metal atoms, made self-consistent at the one k-point (¼, ¼, ¼). Each run begins with a rough one in PBEsol, which in a charged cell gives a BRMIX warning, as it starts from neutral atoms. Every run is a single point at a structure that r²SCAN relaxed in our DFT code, in a cell that a learned potential had quenched. A defect's structure is a minimum from a search about one site. It needn't be the lowest there, nor its charge the stable one. The cell has one defect for about 100 O, and a uniform background cancels any charge. Its O are matched to the perfect film's by the least movement, which also names any vacant site, and a distance from the defect is from the nearest of that site and its H. r²SCAN and LAK are meta-GGAs, and HSE06 is a screened hybrid. A quadrupole coupling, as NMR sees it, is C_Q = eQV_zz/h, where V_zz is the largest principal value in size of the electric field gradient at the nucleus, with the atoms at rest and no spin. η is that tensor's asymmetry, from 0 to 1, and near 1 the sign of C_Q means little. Q is 2.85783 for ²H, −25.58 for ¹⁷O, 772 for ¹¹⁵In, 107 for ⁷¹Ga and 122 for ⁶⁷Zn, in mb (Pyykkö, Mol. Phys. 116, 1328, 2018), the last good to 8%. The cores are frozen, so their polarisation is left out. The atoms described are any H, any hydroxyl's O, the nearest metal to any H on metal and, where electrons are trapped, the nearby metal or pair of metals whose spheres gain most s electrons in r²SCAN. Beside an H, those must also match the metals that hold the electrons in our DFT code. If that leaves no O or no metal, the most changed one is added, which is that within 4 Å whose 1s level the defect moves most, up or down. In, Ga and Zn count as bonded to O within 2.65, 2.35 and 2.5 Å, and to H within 2.45, 2.2 and 2.25, and H to O within 1.3. Against PySCF's r²SCAN with all electrons in 11 small molecules, the gradients at In, Ga and Zn were on average 10 to 12% too small with the usual potentials, and 2 to 4% with semicore ones, which free the next s and p shells. With either they were about 4% too small at O, and 3% too large at H. In four cells of amorphous InGaZnO₄, semicore potentials raised In's by 10%, Ga's by 9% and Zn's by 4%. No value here is corrected for that. In five defects' cells with the usual potentials, a cutoff of 600 eV or four k-points moved an element's in r²SCAN by under 1% on average. No larger cell was tried, and no second code has repeated a film. Against seven measured couplings of Zn, Ga and O in crystalline oxides and hydroxides, r²SCAN's median miss was 20%, which misses our bar of 15%, LAK's 20% and HSE06's 18%. r²SCAN's were 20 to 26% too small at three Ga, 43% at the one Zn, and up to 17% too large at three O. With semicore potentials, which we tried afterwards, its median miss was 18%. We found none at In or H, or in a film."], "members": [{"member": "cell 3, site 151, H 181 (In2)", "note": "Its form leaves a lasting rearrangement of the film.", "r²SCAN": 0.029, "LAK": 0.031, "HSE06": 0.03}, {"member": "cell 4, site 80, H 181 (In)", "note": "Its form leaves a lasting rearrangement of the film.", "r²SCAN": 0.061, "LAK": 0.063, "HSE06": 0.061}], "agreement": {"margin": 0.002, "all methods": {"on_each_member's_sign": {"agree": 2, "disagree": 0}, "on_each_pair's_order": {"agree": 1, "disagree": 0}}, "LAK against r²SCAN": {"on_each_member's_sign": {"agree": 2, "disagree": 0}, "on_each_pair's_order": {"agree": 1, "disagree": 0}, "mean_difference": 0.002, "mean_absolute_difference_as_percent_of_the_mean_size": 4.4, "mean_absolute_difference_in_changes_between_members_as_percent_of_their_mean_size": 0.0}, "HSE06 against r²SCAN": {"on_each_member's_sign": {"agree": 2, "disagree": 0}, "on_each_pair's_order": {"agree": 1, "disagree": 0}, "mean_difference": 0.0005, "mean_absolute_difference_as_percent_of_the_mean_size": 1.1, "mean_absolute_difference_in_changes_between_members_as_percent_of_their_mean_size": 3.1}}}, {"quantity": "the size of ¹¹⁵In's C_Q at the nearest metal to an H on metal at charge 0, in MHz", "methods_and_checks": ["Plane-wave PAW DFT in VASP 6.6.1, with the potentials In_d, Ga_d_GW, Zn, O and H, at 450 eV, in a periodic amorphous cell of about 72 metal atoms, made self-consistent at the one k-point (¼, ¼, ¼). Each run begins with a rough one in PBEsol, which in a charged cell gives a BRMIX warning, as it starts from neutral atoms. Every run is a single point at a structure that r²SCAN relaxed in our DFT code, in a cell that a learned potential had quenched. A defect's structure is a minimum from a search about one site. It needn't be the lowest there, nor its charge the stable one. The cell has one defect for about 100 O, and a uniform background cancels any charge. Its O are matched to the perfect film's by the least movement, which also names any vacant site, and a distance from the defect is from the nearest of that site and its H. r²SCAN and LAK are meta-GGAs, and HSE06 is a screened hybrid. A quadrupole coupling, as NMR sees it, is C_Q = eQV_zz/h, where V_zz is the largest principal value in size of the electric field gradient at the nucleus, with the atoms at rest and no spin. η is that tensor's asymmetry, from 0 to 1, and near 1 the sign of C_Q means little. Q is 2.85783 for ²H, −25.58 for ¹⁷O, 772 for ¹¹⁵In, 107 for ⁷¹Ga and 122 for ⁶⁷Zn, in mb (Pyykkö, Mol. Phys. 116, 1328, 2018), the last good to 8%. The cores are frozen, so their polarisation is left out. The atoms described are any H, any hydroxyl's O, the nearest metal to any H on metal and, where electrons are trapped, the nearby metal or pair of metals whose spheres gain most s electrons in r²SCAN. Beside an H, those must also match the metals that hold the electrons in our DFT code. If that leaves no O or no metal, the most changed one is added, which is that within 4 Å whose 1s level the defect moves most, up or down. In, Ga and Zn count as bonded to O within 2.65, 2.35 and 2.5 Å, and to H within 2.45, 2.2 and 2.25, and H to O within 1.3. Against PySCF's r²SCAN with all electrons in 11 small molecules, the gradients at In, Ga and Zn were on average 10 to 12% too small with the usual potentials, and 2 to 4% with semicore ones, which free the next s and p shells. With either they were about 4% too small at O, and 3% too large at H. In four cells of amorphous InGaZnO₄, semicore potentials raised In's by 10%, Ga's by 9% and Zn's by 4%. No value here is corrected for that. In five defects' cells with the usual potentials, a cutoff of 600 eV or four k-points moved an element's in r²SCAN by under 1% on average. No larger cell was tried, and no second code has repeated a film. Against seven measured couplings of Zn, Ga and O in crystalline oxides and hydroxides, r²SCAN's median miss was 20%, which misses our bar of 15%, LAK's 20% and HSE06's 18%. r²SCAN's were 20 to 26% too small at three Ga, 43% at the one Zn, and up to 17% too large at three O. With semicore potentials, which we tried afterwards, its median miss was 18%. We found none at In or H, or in a film."], "members": [{"member": "cell 3, site 151, In 47 (5 O and 1 H)", "note": "Its form leaves a lasting rearrangement of the film.", "r²SCAN": 139.0, "LAK": 139.0, "HSE06": 149.0}, {"member": "cell 4, site 80, In 34 (4 O and 1 H)", "note": "Its form leaves a lasting rearrangement of the film.", "r²SCAN": 388.0, "LAK": 386.0, "HSE06": 407.0}], "agreement": {"margin": 2.0, "all methods": {"on_each_member's_sign": {"agree": 2, "disagree": 0}, "on_each_pair's_order": {"agree": 1, "disagree": 0}}, "LAK against r²SCAN": {"on_each_member's_sign": {"agree": 2, "disagree": 0}, "on_each_pair's_order": {"agree": 1, "disagree": 0}, "mean_difference": -1.0, "mean_absolute_difference_as_percent_of_the_mean_size": 0.4, "mean_absolute_difference_in_changes_between_members_as_percent_of_their_mean_size": 0.8}, "HSE06 against r²SCAN": {"on_each_member's_sign": {"agree": 2, "disagree": 0}, "on_each_pair's_order": {"agree": 1, "disagree": 0}, "mean_difference": 14.5, "mean_absolute_difference_as_percent_of_the_mean_size": 5.5, "mean_absolute_difference_in_changes_between_members_as_percent_of_their_mean_size": 3.6}}}, {"quantity": "the size of ¹⁷O's C_Q at a hydroxyl's O at charge 0, in MHz", "methods_and_checks": ["Plane-wave PAW DFT in VASP 6.6.1, with the potentials In_d, Ga_d_GW, Zn, O and H, at 450 eV, in a periodic amorphous cell of about 72 metal atoms, made self-consistent at the one k-point (¼, ¼, ¼). Each run begins with a rough one in PBEsol, which in a charged cell gives a BRMIX warning, as it starts from neutral atoms. Every run is a single point at a structure that r²SCAN relaxed in our DFT code, in a cell that a learned potential had quenched. A defect's structure is a minimum from a search about one site. It needn't be the lowest there, nor its charge the stable one. The cell has one defect for about 100 O, and a uniform background cancels any charge. Its O are matched to the perfect film's by the least movement, which also names any vacant site, and a distance from the defect is from the nearest of that site and its H. r²SCAN and LAK are meta-GGAs, and HSE06 is a screened hybrid. A quadrupole coupling, as NMR sees it, is C_Q = eQV_zz/h, where V_zz is the largest principal value in size of the electric field gradient at the nucleus, with the atoms at rest and no spin. η is that tensor's asymmetry, from 0 to 1, and near 1 the sign of C_Q means little. Q is 2.85783 for ²H, −25.58 for ¹⁷O, 772 for ¹¹⁵In, 107 for ⁷¹Ga and 122 for ⁶⁷Zn, in mb (Pyykkö, Mol. Phys. 116, 1328, 2018), the last good to 8%. The cores are frozen, so their polarisation is left out. The atoms described are any H, any hydroxyl's O, the nearest metal to any H on metal and, where electrons are trapped, the nearby metal or pair of metals whose spheres gain most s electrons in r²SCAN. Beside an H, those must also match the metals that hold the electrons in our DFT code. If that leaves no O or no metal, the most changed one is added, which is that within 4 Å whose 1s level the defect moves most, up or down. In, Ga and Zn count as bonded to O within 2.65, 2.35 and 2.5 Å, and to H within 2.45, 2.2 and 2.25, and H to O within 1.3. Against PySCF's r²SCAN with all electrons in 11 small molecules, the gradients at In, Ga and Zn were on average 10 to 12% too small with the usual potentials, and 2 to 4% with semicore ones, which free the next s and p shells. With either they were about 4% too small at O, and 3% too large at H. In four cells of amorphous InGaZnO₄, semicore potentials raised In's by 10%, Ga's by 9% and Zn's by 4%. No value here is corrected for that. In five defects' cells with the usual potentials, a cutoff of 600 eV or four k-points moved an element's in r²SCAN by under 1% on average. No larger cell was tried, and no second code has repeated a film. Against seven measured couplings of Zn, Ga and O in crystalline oxides and hydroxides, r²SCAN's median miss was 20%, which misses our bar of 15%, LAK's 20% and HSE06's 18%. r²SCAN's were 20 to 26% too small at three Ga, 43% at the one Zn, and up to 17% too large at three O. With semicore potentials, which we tried afterwards, its median miss was 18%. We found none at In or H, or in a film."], "members": [{"member": "cell 3, site 151, O 137 (In3)", "note": "Its form leaves a lasting rearrangement of the film.", "r²SCAN": 5.24, "LAK": 5.49, "HSE06": 5.24}, {"member": "cell 4, site 80, O 147 (In3)", "note": "Its form leaves a lasting rearrangement of the film.", "r²SCAN": 5.94, "LAK": 6.09, "HSE06": 5.97}], "agreement": {"margin": 0.02, "all methods": {"on_each_member's_sign": {"agree": 2, "disagree": 0}, "on_each_pair's_order": {"agree": 1, "disagree": 0}}, "LAK against r²SCAN": {"on_each_member's_sign": {"agree": 2, "disagree": 0}, "on_each_pair's_order": {"agree": 1, "disagree": 0}, "mean_difference": 0.2, "mean_absolute_difference_as_percent_of_the_mean_size": 3.6, "mean_absolute_difference_in_changes_between_members_as_percent_of_their_mean_size": 14.3}, "HSE06 against r²SCAN": {"on_each_member's_sign": {"agree": 2, "disagree": 0}, "on_each_pair's_order": {"agree": 1, "disagree": 0}, "mean_difference": 0.015, "mean_absolute_difference_as_percent_of_the_mean_size": 0.3, "mean_absolute_difference_in_changes_between_members_as_percent_of_their_mean_size": 4.3}}}]}